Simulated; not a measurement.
{"material": "amorphous Si₁O₀.₄₄N₁.₀₄ on SiGe₃", "family": "amorphous insulators on silicon, germanium and other cubic channels", "design": {"channel": "SiGe3", "host": "Si", "guest": null, "share": 0.5, "nitrogen": 0.7}, "what": "one periodic stack of amorphous Si₁O₀.₄₄N₁.₀₄ and SiGe₃(001), with two interfaces", "formula": "Ge64N74O31Si87", "method": "A stack is periodic, with two abrupt interfaces on SiGe₃(001), and has no native oxide, interlayer, hydrogen or fixed charge. The insulator has just enough extra anions to take the electrons of the faces' cut bonds. The channel is an unstrained, ordered cell of eight atoms, and not a random alloy. The insulator was melted and quenched between the faces by the learned potential PET-MAD, with every mass set to 25 u, under restraints that keep the channel whole, its back bonds free of anions, the anions apart and the film unpolarised. Then r²SCAN relaxed it for up to about eight steps at one k-point, with the channel's inner planes held, and lined up the two sides by the potentials at their atoms. The insulator's edges are medians over 5 cells of the glass alone, which PET-MAD quenched and r²SCAN relaxed. They are from PBE0 with 1/ε∞ of exact exchange, in one snapshot of PET-MAD's zero-point and 300 K vibrations. The channel's edges are HSE06's at r²SCAN's lattice, with the valence edge raised as spin–orbit coupling raises r²SCAN's. The code is our DFT code, but for the channel's lattice and spin–orbit shift and the glass's ε∞, which are VASP's.", "check_against_measurements": {"summary": "This method failed its check, against internal photoemission from one group on 12 channels and photoemission from seven groups on silicon. Between channels, a change in the insulator's conduction edge over the channel's valence edge was 0.68 eV off (root mean square), where 0.5 was allowed and predicting no change gives 0.70. A change of insulator was 0.69 eV off for electrons, against 0.64, and 0.87 for holes, against 0.92. Without silica, both were about twice as far off as predicting no change. Against internal photoemission, the conduction edges of insulators other than silica lay 0.5 eV too low on silicon, on average, and 0.5 eV too high on germanium. Barriers for holes were 0.7 eV too high on average, and Al₂O₃'s and HfO₂'s on silicon 0.9 to 2.3 eV too high. Nine of the alloy channels weren't compared, SiGe among them. The channel's gap, which the barrier for electrons subtracts, is unchecked, as are the density, the permittivity and the bonds.", "properties": {}}, "caveats": ["The potential feels no long-range field, and it sets where the ions near the interface end up, and so the interface's dipole. Melting eight pairs again in r²SCAN moved their mean barriers by up to 0.7 eV, and the standard errors leave that out.", "A stack has a gap if r²SCAN gives it over 0.3 eV at its one k-point. The others are averaged in, and the mean is unsound if they are the majority.", "By our own rule, a cell is partly crystallised if its cations' strongest Bragg peak is over half a perfect crystal's. Glassy ones have 0.15 to 0.4 of it, and some lie between.", "The hybrid's gaps of these glasses can miss those of real films by about 2 eV either way. Silica's is 9.9 eV against a measured 8.9 (Afanas'ev and Stesmans, 2000)."], "this_stack": {"electron_barrier_ev": null, "hole_barrier_ev": null, "r2scan_gap_at_one_k_point_ev": 0.028}, "mean_of_all_stacks": {"electron_barrier_ev": null, "hole_barrier_ev": null, "percent_with_a_gap": 10.0}, "partly_crystallised": false, "strongest_bragg_peak_of_the_cations": 0.165, "mean_atom_of_the_channel_faces": {"bonds_to_insulator_anions": 1.812, "bonds_to_insulator_cations": 0.25, "bonds_along_the_face": 0.0, "share_with_under_four_bonds": 0.25}, "largest_force_left_ev_angstrom": 0.083, "quench_ps": 13.8, "structure_from_learned_potential": {"lattice_angstrom": [[11.229, 0.0, 0.0], [0.0, 11.229, 0.0], [0.0, 0.0, 32.037]], "sites_fractional": [["Ge", 0.0064, 0.0312, 0.4496], ["Ge", 0.252, 0.2107, 0.4393], ["Ge", 0.0265, 0.493, 0.4302], ["Ge", 0.2142, 0.7364, 0.4389], ["Ge", 0.5196, 0.9888, 0.4296], ["Ge", 0.7173, 0.3159, 0.4404], ["Ge", 0.4634, 0.4855, 0.4403], ["Ge", 0.7814, 0.7589, 0.4399], ["Ge", 0.3789, 0.11, 0.3902], ["Ge", 0.3686, 0.6321, 0.3952], ["Ge", 0.8655, 0.1532, 0.4029], ["Ge", 0.8749, 0.6119, 0.393], ["Si", 0.1484, 0.3623, 0.3922], ["Si", 0.1072, 0.8853, 0.3981], ["Si", 0.5959, 0.3971, 0.3879], ["Si", 0.6517, 0.8717, 0.391], ["Si", 0.2409, 0.9902, 0.3515], ["Si", 0.2533, 0.5016, 0.3505], ["Si", 0.7617, 0.0116, 0.3525], ["Si", 0.7444, 0.498, 0.3497], ["Ge", 0.0034, 0.25, 0.3526], ["Ge", 0.999, 0.7503, 0.3519], ["Ge", 0.4984, 0.2468, 0.3491], ["Ge", 0.5054, 0.7531, 0.3521], ["Ge", 0.1264, 0.1236, 0.3067], ["Ge", 0.3736, 0.3764, 0.3067], ["Ge", 0.1264, 0.6236, 0.3067], ["Ge", 0.3736, 0.8764, 0.3067], ["Ge", 0.6264, 0.1236, 0.3067], ["Ge", 0.8736, 0.3764, 0.3067], ["Ge", 0.6264, 0.6236, 0.3067], ["Ge", 0.8736, 0.8764, 0.3067], ["Ge", 0.0014, 0.9986, 0.2619], ["Ge", 0.2486, 0.2514, 0.2619], ["Ge", 0.0014, 0.4986, 0.2619], ["Ge", 0.2486, 0.7514, 0.2619], ["Ge", 0.5014, 0.9986, 0.2619], ["Ge", 0.7486, 0.2514, 0.2619], ["Ge", 0.5014, 0.4986, 0.2619], ["Ge", 0.7486, 0.7514, 0.2619], ["Ge", 0.3736, 0.1236, 0.2181], ["Ge", 0.3736, 0.6236, 0.2181], ["Ge", 0.8736, 0.1236, 0.2181], ["Ge", 0.8736, 0.6236, 0.2181], ["Si", 0.1264, 0.3764, 0.2181], ["Si", 0.1264, 0.8764, 0.2181], ["Si", 0.6264, 0.3764, 0.2181], ["Si", 0.6264, 0.8764, 0.2181], ["Si", 0.2486, 0.9986, 0.1753], ["Si", 0.2486, 0.4986, 0.1753], ["Si", 0.7486, 0.9986, 0.1753], ["Si", 0.7486, 0.4986, 0.1753], ["Ge", 0.0014, 0.2514, 0.1752], ["Ge", 0.0014, 0.7514, 0.1752], ["Ge", 0.5014, 0.2514, 0.1752], ["Ge", 0.5014, 0.7514, 0.1752], ["Ge", 0.1264, 0.1236, 0.1314], ["Ge", 0.3736, 0.3764, 0.1314], ["Ge", 0.1264, 0.6236, 0.1314], ["Ge", 0.3736, 0.8764, 0.1314], ["Ge", 0.6264, 0.1236, 0.1314], ["Ge", 0.8736, 0.3764, 0.1314], ["Ge", 0.6264, 0.6236, 0.1314], ["Ge", 0.8736, 0.8764, 0.1314], ["Ge", 0.001, 0.0071, 0.0847], ["Ge", 0.2448, 0.2587, 0.0823], ["Ge", 0.9966, 0.5061, 0.0874], ["Ge", 0.2525, 0.7486, 0.0893], ["Ge", 0.5026, 0.009, 0.0817], ["Ge", 0.7481, 0.2507, 0.0855], ["Ge", 0.4959, 0.505, 0.0889], ["Ge", 0.7436, 0.765, 0.0882], ["Ge", 0.3731, 0.1365, 0.0339], ["Ge", 0.3649, 0.6171, 0.0429], ["Ge", 0.8756, 0.1332, 0.0365], ["Ge", 0.8667, 0.6392, 0.048], ["Si", 0.1216, 0.3997, 0.0402], ["Si", 0.1412, 0.8821, 0.0476], ["Si", 0.6295, 0.3944, 0.0471], ["Si", 0.6598, 0.9026, 0.0384], ["Si", 0.2825, 0.9627, 0.9996], ["Si", 0.1926, 0.5363, 0.985], ["Si", 0.8091, 0.9862, 0.9836], ["Si", 0.7465, 0.5217, 0.0038], ["Ge", 0.9544, 0.3121, 0.9985], ["Ge", 0.004, 0.7625, 0.0092], ["Ge", 0.5191, 0.2794, 0.9985], ["Ge", 0.4966, 0.7834, 0.0212], ["Si", 0.3927, 0.7791, 0.6235], ["O", 0.1599, 0.1487, 0.5468], ["N", 0.7513, 0.1235, 0.7014], ["Si", 0.4682, 0.5226, 0.856], ["N", 0.0112, 0.5438, 0.6164], ["N", 0.1074, 0.1956, 0.8148], ["Si", 0.656, 0.6469, 0.6226], ["Si", 0.1785, 0.1717, 0.5961], ["N", 0.5101, 0.6053, 0.899], ["O", 0.8517, 0.258, 0.5152], ["Si", 0.9128, 0.1446, 0.9168], ["O", 0.5756, 0.7897, 0.9451], ["N", 0.314, 0.7791, 0.7576], ["N", 0.6958, 0.9178, 0.6128], ["O", 0.1156, 0.8345, 0.7098], ["N", 0.1259, 0.6087, 0.8501], ["N", 0.6618, 0.4961, 0.6137], ["Si", 0.4526, 0.7179, 0.7832], ["N", 0.4298, 0.5796, 0.8072], ["Si", 0.4619, 0.9453, 0.5231], ["N", 0.1164, 0.6076, 0.4542], ["O", 0.2071, 0.2049, 0.9275], ["O", 0.1016, 0.6488, 0.9855], ["N", 0.4439, 0.4358, 0.5862], ["Si", 0.8472, 0.4787, 0.7999], ["Si", 0.3538, 0.6811, 0.7161], ["Si", 0.4945, 0.6594, 0.5544], ["Si", 0.4172, 0.2644, 0.723], ["Si", 0.8281, 0.4985, 0.932], ["Si", 0.0102, 0.281, 0.8438], ["Si", 0.3577, 0.477, 0.7731], ["Si", 0.7135, 0.6932, 0.797], ["Si", 0.195, 0.8682, 0.7514], ["Si", 0.621, 0.7519, 0.713], ["O", 0.5554, 0.2136, 0.8011], ["N", 0.8941, 0.4932, 0.7506], ["Si", 0.236, 0.0938, 0.5087], ["Si", 0.938, 0.2152, 0.6201], ["N", 0.9312, 0.6851, 0.6907], ["N", 0.3504, 0.7784, 0.9107], ["Si", 0.6008, 0.9309, 0.8143], ["Si", 0.8748, 0.7724, 0.5151], ["N", 0.5768, 0.7777, 0.8065], ["N", 0.5862, 0.1042, 0.633], ["N", 0.3068, 0.9651, 0.5267], ["Si", 0.8795, 0.3957, 0.5051], ["N", 0.1612, 0.9812, 0.7783], ["N", 0.618, 0.9042, 0.6991], ["Si", 0.3664, 0.6266, 0.9152], ["N", 0.0906, 0.7893, 0.9096], ["O", 0.3233, 0.5206, 0.879], ["N", 0.3948, 0.5376, 0.5714], ["N", 0.9377, 0.0849, 0.5907], ["Si", 0.2253, 0.8613, 0.9094], ["Si", 0.0018, 0.5544, 0.5631], ["N", 0.5326, 0.3907, 0.8624], ["Si", 0.6417, 0.0547, 0.8989], ["N", 0.9481, 0.885, 0.6453], ["Si", 0.8996, 0.1807, 0.7084], ["O", 0.654, 0.2118, 0.4758], ["Si", 0.0989, 0.4204, 0.6381], ["N", 0.4871, 0.0006, 0.9071], ["N", 0.3637, 0.1916, 0.8501], ["O", 0.8856, 0.8692, 0.8901], ["N", 0.6145, 0.196, 0.883], ["N", 0.2409, 0.4588, 0.6227], ["N", 0.9813, 0.673, 0.5297], ["O", 0.3281, 0.1967, 0.4897], ["N", 0.5077, 0.0362, 0.5632], ["O", 0.8987, 0.8907, 0.7349], ["Si", 0.2583, 0.2441, 0.8093], ["N", 0.7749, 0.068, 0.9356], ["N", 0.5421, 0.964, 0.4809], ["Si", 0.4334, 0.0803, 0.6082], ["Si", 0.3854, 0.0401, 0.8628], ["Si", 0.7101, 0.2189, 0.5234], ["Si", 0.9359, 0.3932, 0.709], ["O", 0.1574, 0.431, 0.9512], ["O", 0.9597, 0.0369, 0.5031], ["N", 0.0733, 0.2864, 0.6093], ["O", 0.7524, 0.401, 0.9036], ["N", 0.4624, 0.9993, 0.8154], ["Si", 0.7743, 0.8354, 0.8637], ["N", 0.4341, 0.9296, 0.6331], ["N", 0.3298, 0.194, 0.765], ["N", 0.212, 0.7559, 0.4986], ["O", 0.1514, 0.0434, 0.6212], ["N", 0.805, 0.6925, 0.6139], ["Si", 0.5957, 0.4328, 0.5694], ["N", 0.9816, 0.2608, 0.9442], ["N", 0.4471, 0.7874, 0.5305], ["Si", 0.8847, 0.0251, 0.5453], ["O", 0.4504, 0.3849, 0.7522], ["Si", 0.832, 0.843, 0.6077], ["N", 0.3857, 0.3103, 0.6761], ["Si", 0.0102, 0.0205, 0.6331], ["N", 0.6792, 0.9532, 0.8606], ["O", 0.3001, 0.5553, 0.7341], ["N", 0.8132, 0.8008, 0.8136], ["N", 0.733, 0.6926, 0.7435], ["N", 0.216, 0.9616, 0.9525], ["N", 0.1499, 0.5447, 0.5466], ["N", 0.4113, 0.8866, 0.9872], ["Si", 0.1919, 0.4777, 0.8504], ["Si", 0.6743, 0.5714, 0.4907], ["O", 0.3133, 0.5827, 0.9588], ["N", 0.5511, 0.3373, 0.951], ["O", 0.9969, 0.4079, 0.4765], ["N", 0.5981, 0.5585, 0.5368], ["O", 0.6446, 0.6778, 0.6713], ["N", 0.919, 0.8756, 0.9736], ["N", 0.2467, 0.9876, 0.8773], ["Si", 0.6881, 0.1991, 0.6603], ["O", 0.5828, 0.5965, 0.4525], ["Si", 0.9829, 0.8923, 0.9246], ["Si", 0.4583, 0.1199, 0.7793], ["Si", 0.2954, 0.8122, 0.5369], ["O", 0.7149, 0.7194, 0.8851], ["N", 0.8245, 0.4985, 0.6761], ["Si", 0.8337, 0.6024, 0.7197], ["O", 0.9025, 0.8381, 0.4686], ["N", 0.8521, 0.4309, 0.9815], ["N", 0.5266, 0.7083, 0.6045], ["O", 0.6351, 0.3284, 0.6754], ["Si", 0.5834, 0.945, 0.6494], ["N", 0.7506, 0.7028, 0.4938], ["O", 0.9129, 0.2008, 0.8697], ["Si", 0.6463, 0.0395, 0.7279], ["O", 0.9354, 0.003, 0.8076], ["O", 0.9198, 0.3717, 0.8196], ["N", 0.4971, 0.689, 0.7328], ["N", 0.7584, 0.446, 0.4777], ["Si", 0.3554, 0.3496, 0.628], ["N", 0.0657, 0.4126, 0.688], ["N", 0.2603, 0.4035, 0.8083], ["Si", 0.0417, 0.6508, 0.8891], ["N", 0.0227, 0.0383, 0.9164], ["N", 0.7401, 0.5588, 0.8178], ["N", 0.9722, 0.134, 0.6654], ["Si", 0.8414, 0.9222, 0.7812], ["N", 0.7405, 0.08, 0.544], ["Si", 0.05, 0.0748, 0.7863], ["N", 0.6971, 0.9842, 0.7749], ["Si", 0.649, 0.0367, 0.5816], ["Si", 0.1128, 0.3187, 0.9246], ["N", 0.9337, 0.5802, 0.911], ["N", 0.6354, 0.3003, 0.5567], ["N", 0.3308, 0.1979, 0.6053], ["Si", 0.6318, 0.6704, 0.9219], ["N", 0.8698, 0.8735, 0.5563], ["N", 0.711, 0.5863, 0.956], ["Si", 0.9036, 0.609, 0.6451], ["Si", 0.1727, 0.0686, 0.9174], ["Si", 0.7306, 0.4071, 0.6478], ["N", 0.1534, 0.094, 0.4624], ["O", 0.3438, 0.718, 0.6675], ["Si", 0.1161, 0.6422, 0.506], ["Si", 0.621, 0.3383, 0.905], ["N", 0.8009, 0.2767, 0.6312], ["N", 0.1078, 0.3635, 0.8739], ["N", 0.2787, 0.7367, 0.5872], ["Si", 0.4569, 0.8725, 0.9354], ["N", 0.515, 0.1208, 0.7296], ["Si", 0.2511, 0.5722, 0.5853], ["Si", 0.9728, 0.8292, 0.6961], ["O", 0.9735, 0.1364, 0.7483], ["O", 0.9002, 0.4584, 0.5501], ["Si", 0.5107, 0.2482, 0.8469]]}, "structure_after_r2scan": {"lattice_angstrom": [[11.229, 0.0, 0.0], [0.0, 11.229, 0.0], [0.0, 0.0, 32.037]], "sites_fractional": [["Ge", 0.0, 0.0236, 0.4489], ["Ge", 0.2473, 0.2006, 0.4403], ["Ge", 0.0183, 0.4812, 0.4286], ["Ge", 0.2045, 0.7242, 0.4397], ["Ge", 0.5242, 0.9931, 0.4303], ["Ge", 0.7103, 0.3016, 0.4382], ["Ge", 0.4548, 0.4764, 0.4407], ["Ge", 0.7759, 0.7478, 0.4396], ["Ge", 0.3759, 0.1059, 0.3908], ["Ge", 0.3657, 0.6282, 0.3956], ["Ge", 0.865, 0.1496, 0.4022], ["Ge", 0.8673, 0.6026, 0.3928], ["Si", 0.147, 0.3571, 0.3921], ["Si", 0.1015, 0.8767, 0.3985], ["Si", 0.588, 0.3906, 0.3874], ["Si", 0.652, 0.8722, 0.3917], ["Si", 0.2375, 0.9864, 0.3518], ["Si", 0.2521, 0.4999, 0.3506], ["Si", 0.7611, 0.0096, 0.352], ["Si", 0.738, 0.4914, 0.3491], ["Ge", 0.0028, 0.2476, 0.352], ["Ge", 0.9937, 0.7439, 0.352], ["Ge", 0.4937, 0.2419, 0.3485], ["Ge", 0.5029, 0.7519, 0.3529], ["Ge", 0.1264, 0.1236, 0.3067], ["Ge", 0.3736, 0.3764, 0.3067], ["Ge", 0.1264, 0.6236, 0.3067], ["Ge", 0.3736, 0.8764, 0.3067], ["Ge", 0.6264, 0.1236, 0.3067], ["Ge", 0.8736, 0.3764, 0.3067], ["Ge", 0.6264, 0.6236, 0.3067], ["Ge", 0.8736, 0.8764, 0.3067], ["Ge", 0.0014, 0.9986, 0.2619], ["Ge", 0.2486, 0.2514, 0.2619], ["Ge", 0.0014, 0.4986, 0.2619], ["Ge", 0.2486, 0.7514, 0.2619], ["Ge", 0.5014, 0.9986, 0.2619], ["Ge", 0.7486, 0.2514, 0.2619], ["Ge", 0.5014, 0.4986, 0.2619], ["Ge", 0.7486, 0.7514, 0.2619], ["Ge", 0.3736, 0.1236, 0.2181], ["Ge", 0.3736, 0.6236, 0.2181], ["Ge", 0.8736, 0.1236, 0.2181], ["Ge", 0.8736, 0.6236, 0.2181], ["Si", 0.1264, 0.3764, 0.2181], ["Si", 0.1264, 0.8764, 0.2181], ["Si", 0.6264, 0.3764, 0.2181], ["Si", 0.6264, 0.8764, 0.2181], ["Si", 0.2486, 0.9986, 0.1753], ["Si", 0.2486, 0.4986, 0.1753], ["Si", 0.7486, 0.9986, 0.1753], ["Si", 0.7486, 0.4986, 0.1753], ["Ge", 0.0014, 0.2514, 0.1752], ["Ge", 0.0014, 0.7514, 0.1752], ["Ge", 0.5014, 0.2514, 0.1752], ["Ge", 0.5014, 0.7514, 0.1752], ["Ge", 0.1264, 0.1236, 0.1314], ["Ge", 0.3736, 0.3764, 0.1314], ["Ge", 0.1264, 0.6236, 0.1314], ["Ge", 0.3736, 0.8764, 0.1314], ["Ge", 0.6264, 0.1236, 0.1314], ["Ge", 0.8736, 0.3764, 0.1314], ["Ge", 0.6264, 0.6236, 0.1314], ["Ge", 0.8736, 0.8764, 0.1314], ["Ge", 1.0, 0.0051, 0.0847], ["Ge", 0.2441, 0.2556, 0.0825], ["Ge", 0.9967, 0.5028, 0.0873], ["Ge", 0.2536, 0.7474, 0.0888], ["Ge", 0.5021, 0.0069, 0.0818], ["Ge", 0.7467, 0.2484, 0.0855], ["Ge", 0.4951, 0.5046, 0.0893], ["Ge", 0.7446, 0.7615, 0.0885], ["Ge", 0.3646, 0.1263, 0.0338], ["Ge", 0.358, 0.6059, 0.0422], ["Ge", 0.8677, 0.1229, 0.0359], ["Ge", 0.8603, 0.6292, 0.0475], ["Si", 0.1145, 0.3881, 0.0394], ["Si", 0.134, 0.8738, 0.0471], ["Si", 0.6228, 0.3882, 0.0474], ["Si", 0.6502, 0.8903, 0.0381], ["Si", 0.2738, 0.9513, 0.9989], ["Si", 0.1786, 0.5195, 0.9839], ["Si", 0.7996, 0.9716, 0.9838], ["Si", 0.7408, 0.5088, 0.0032], ["Ge", 0.9466, 0.2982, 0.9977], ["Ge", 0.9979, 0.7502, 0.0093], ["Ge", 0.5075, 0.2738, 0.9999], ["Ge", 0.4871, 0.7689, 0.0205], ["Si", 0.3828, 0.7564, 0.623], ["O", 0.1488, 0.1275, 0.5465], ["N", 0.7395, 0.1029, 0.7005], ["Si", 0.4559, 0.5036, 0.8556], ["N", 0.0007, 0.5203, 0.6155], ["N", 0.0957, 0.1748, 0.8139], ["Si", 0.6466, 0.6246, 0.6216], ["Si", 0.1682, 0.1491, 0.5959], ["N", 0.4971, 0.5862, 0.8988], ["O", 0.8421, 0.2363, 0.5109], ["Si", 0.9018, 0.1266, 0.9163], ["O", 0.5604, 0.7689, 0.9462], ["N", 0.302, 0.7562, 0.7571], ["N", 0.6882, 0.8965, 0.6113], ["O", 0.1036, 0.8083, 0.7096], ["N", 0.1128, 0.5905, 0.8483], ["N", 0.654, 0.4741, 0.6114], ["Si", 0.4418, 0.6965, 0.7824], ["N", 0.4194, 0.5583, 0.8064], ["Si", 0.4516, 0.9242, 0.5218], ["N", 0.107, 0.5947, 0.4535], ["O", 0.1939, 0.1883, 0.926], ["O", 0.0905, 0.6345, 0.9843], ["N", 0.4352, 0.4146, 0.5845], ["Si", 0.8338, 0.4562, 0.7989], ["Si", 0.3433, 0.6588, 0.7156], ["Si", 0.4856, 0.639, 0.5529], ["Si", 0.4056, 0.241, 0.7227], ["Si", 0.8174, 0.4814, 0.9309], ["Si", 0.998, 0.2606, 0.8427], ["Si", 0.3474, 0.4553, 0.7724], ["Si", 0.7021, 0.6724, 0.7965], ["Si", 0.1833, 0.8456, 0.7508], ["Si", 0.61, 0.73, 0.712], ["O", 0.5439, 0.1927, 0.8012], ["N", 0.8788, 0.4699, 0.7494], ["Si", 0.2284, 0.0767, 0.5086], ["Si", 0.9285, 0.1935, 0.6197], ["N", 0.9181, 0.6622, 0.6898], ["N", 0.3383, 0.7609, 0.9107], ["Si", 0.5895, 0.9104, 0.8136], ["Si", 0.8686, 0.7524, 0.5145], ["N", 0.5652, 0.7575, 0.8055], ["N", 0.5766, 0.0812, 0.6316], ["N", 0.2971, 0.9461, 0.5263], ["Si", 0.8723, 0.3746, 0.5027], ["N", 0.1494, 0.9613, 0.776], ["N", 0.6078, 0.8827, 0.6978], ["Si", 0.3537, 0.6089, 0.9149], ["N", 0.0789, 0.772, 0.9086], ["O", 0.3099, 0.5033, 0.8782], ["N", 0.385, 0.5143, 0.5692], ["N", 0.9279, 0.0637, 0.5901], ["Si", 0.2135, 0.8438, 0.9088], ["Si", 0.9929, 0.5295, 0.5623], ["N", 0.5193, 0.3713, 0.8624], ["Si", 0.6315, 0.0362, 0.8982], ["N", 0.9385, 0.8622, 0.6446], ["Si", 0.8878, 0.1586, 0.7078], ["O", 0.6455, 0.1919, 0.4721], ["Si", 0.0891, 0.3978, 0.6377], ["N", 0.4768, 0.98, 0.9059], ["N", 0.3525, 0.1712, 0.849], ["O", 0.8718, 0.8478, 0.8908], ["N", 0.603, 0.1777, 0.883], ["N", 0.2315, 0.4362, 0.6219], ["N", 0.9696, 0.648, 0.5292], ["O", 0.3228, 0.1796, 0.491], ["N", 0.4994, 0.0151, 0.5616], ["O", 0.8871, 0.8683, 0.7341], ["Si", 0.2464, 0.2238, 0.8087], ["N", 0.7642, 0.0497, 0.935], ["N", 0.5314, 0.9373, 0.4792], ["Si", 0.4246, 0.0567, 0.607], ["Si", 0.3743, 0.0196, 0.8621], ["Si", 0.7014, 0.1969, 0.5202], ["Si", 0.9235, 0.3713, 0.7083], ["O", 0.1426, 0.4157, 0.9493], ["O", 0.9514, 0.0184, 0.5021], ["N", 0.0644, 0.264, 0.6092], ["O", 0.7401, 0.3835, 0.9031], ["N", 0.4508, 0.9782, 0.8148], ["Si", 0.7624, 0.8164, 0.8632], ["N", 0.4251, 0.9069, 0.6315], ["N", 0.3186, 0.1735, 0.7645], ["N", 0.1992, 0.739, 0.4994], ["O", 0.1412, 0.0201, 0.6207], ["N", 0.7953, 0.6706, 0.6129], ["Si", 0.5877, 0.4121, 0.567], ["N", 0.9693, 0.244, 0.9432], ["N", 0.4352, 0.767, 0.5297], ["Si", 0.8769, 0.0047, 0.5444], ["O", 0.4398, 0.3634, 0.7509], ["Si", 0.8239, 0.8209, 0.6068], ["N", 0.3744, 0.2858, 0.6753], ["Si", 0.9999, 0.998, 0.6325], ["N", 0.6692, 0.9357, 0.8595], ["O", 0.2901, 0.5325, 0.7331], ["N", 0.8014, 0.7804, 0.8131], ["N", 0.7208, 0.6712, 0.7427], ["N", 0.2073, 0.9465, 0.9515], ["N", 0.1409, 0.5228, 0.5454], ["N", 0.4008, 0.8728, 0.9873], ["Si", 0.1795, 0.4593, 0.8493], ["Si", 0.6686, 0.556, 0.4893], ["O", 0.3007, 0.5638, 0.9582], ["N", 0.54, 0.3205, 0.9509], ["O", 0.9883, 0.3894, 0.4735], ["N", 0.5893, 0.5392, 0.5348], ["O", 0.6332, 0.6552, 0.6702], ["N", 0.9102, 0.8619, 0.9737], ["N", 0.2351, 0.9693, 0.8762], ["Si", 0.6777, 0.1768, 0.659], ["O", 0.5789, 0.5832, 0.4511], ["Si", 0.9712, 0.8748, 0.9242], ["Si", 0.4465, 0.0994, 0.7794], ["Si", 0.2841, 0.7931, 0.5375], ["O", 0.6978, 0.7029, 0.8842], ["N", 0.8123, 0.4755, 0.6749], ["Si", 0.82, 0.58, 0.7188], ["O", 0.9025, 0.8161, 0.4685], ["N", 0.8459, 0.4186, 0.9806], ["N", 0.5159, 0.6847, 0.6034], ["O", 0.622, 0.3061, 0.673], ["Si", 0.5753, 0.9218, 0.6479], ["N", 0.7421, 0.6884, 0.4931], ["O", 0.9017, 0.181, 0.8691], ["Si", 0.6344, 0.0183, 0.7271], ["O", 0.9245, 0.9811, 0.8067], ["O", 0.9068, 0.348, 0.8175], ["N", 0.4862, 0.668, 0.7319], ["N", 0.7514, 0.4296, 0.4763], ["Si", 0.3444, 0.3255, 0.6273], ["N", 0.0529, 0.3911, 0.6871], ["N", 0.2493, 0.3835, 0.8076], ["Si", 0.0299, 0.634, 0.8876], ["N", 0.0115, 0.0203, 0.9156], ["N", 0.7279, 0.5378, 0.8168], ["N", 0.9606, 0.1114, 0.6649], ["Si", 0.8298, 0.9007, 0.7806], ["N", 0.7321, 0.0587, 0.5418], ["Si", 0.0384, 0.0535, 0.7855], ["N", 0.6859, 0.9625, 0.7738], ["Si", 0.6409, 0.0152, 0.5799], ["Si", 0.0994, 0.3021, 0.9232], ["N", 0.921, 0.5624, 0.9085], ["N", 0.6271, 0.2799, 0.5534], ["N", 0.3211, 0.1745, 0.6045], ["Si", 0.6186, 0.6525, 0.9218], ["N", 0.8645, 0.853, 0.5556], ["N", 0.7021, 0.5709, 0.9552], ["Si", 0.8928, 0.5858, 0.6441], ["Si", 0.1612, 0.0514, 0.9161], ["Si", 0.7192, 0.3844, 0.6461], ["N", 0.1476, 0.0826, 0.4618], ["O", 0.3338, 0.695, 0.6668], ["Si", 0.1057, 0.623, 0.5056], ["Si", 0.6089, 0.3202, 0.905], ["N", 0.7906, 0.2543, 0.6301], ["N", 0.0946, 0.3456, 0.8723], ["N", 0.2694, 0.7134, 0.5869], ["Si", 0.4442, 0.8554, 0.9356], ["N", 0.5035, 0.1004, 0.7295], ["Si", 0.241, 0.5493, 0.5843], ["Si", 0.9611, 0.8056, 0.6956], ["O", 0.9601, 0.1172, 0.7483], ["O", 0.8961, 0.4298, 0.5487], ["Si", 0.499, 0.2289, 0.8469]]}, "definitions": "The barrier for holes is the channel's valence edge less the insulator's, and that for electrons is the insulator's conduction edge less the channel's. By our own rule, the glass's valence edge passes over one filled level for every 20 anions, which in oxides usually puts it 0.2 to 0.7 eV under the highest, and with nitrogen can put it further. Its conduction edge passes over up to as many empty levels that are spread over fewer than ten atoms.", "notes_on_the_results": {"why_null": "Most of this design's stacks have no gap, so charge can cross their interfaces and pin the line-up. The mean barriers are left null, as are those of each stack with no gap."}, "run_times": ["r²SCAN and HSE06 on the channel's crystal in our DFT code (8 atoms): 227 s on 16 vCPUs (AMD EPYC).", "melt, quench and vibrations of the glass with PET-MAD, 6 runs (129 atoms): 2,822 to 3,154 s each on 4 vCPUs (AMD EPYC).", "r²SCAN relaxation of the glass in our DFT code, 5 runs (129 atoms): 83 to 142 s each on 16 vCPUs (AMD EPYC, Intel Xeon).", "levels of the glass in our DFT code, once with HSE06 and twice with dielectric-dependent PBE0, 5 runs (129 atoms): 141 to 441 s each on 16 vCPUs (AMD EPYC, Intel Xeon).", "r²SCAN relaxation of the glass in our DFT code, with no result: 363 s on 16 vCPUs (Intel Xeon).", "melt and quench of the insulator on the channel with PET-MAD, 10 runs (256 atoms): 1,129 to 1,578 s each on 16 vCPUs (AMD EPYC, Intel Xeon).", "r²SCAN relaxation of the stack in our DFT code, 10 runs (256 atoms): 159 to 475 s each on 16 vCPUs (AMD EPYC, Intel Xeon)."]}